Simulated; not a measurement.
{"formula": "MnSbF2", "space_group": "R-3m", "property": "magnetic ground state among collinear orders", "method": {"name": "r²SCAN+U+rVV10 (U = 1.7 eV on Mn)", "program": "dft", "known_error": "On oxides and halides with a U in our tests, it told rightly whether a magnet has a net moment or is an antiferromagnet in 158 of 184, missed measured ordered moments by 0.3 μB on average, and gave an order to 10 of 11 that really have none. Its competing phases and elements may have used any of our builds. Put on one zero, their energies agreed within 0.13 meV per atom in nine of ten, but about one magnetic run in fifty ended in another state."}, "notes": ["The moments are spins alone, and a site's is that within a sphere whose radius is about 0.4 of its atom's shortest bond.", "The values with spin–orbit coupling rest on a further run, with no atom moved and the spins started along c. All the others leave it out.", "Moments that are too large can reverse the polarisation's sign, as they do in iron."], "caution": "Some of these results are doubtful; see the notes after them.", "values": {"magnetic_order": "ferromagnetic", "kind_of_order_is_decided_in_this_method": false, "net_moment_μB_per_formula_unit": 4.99, "magnetisation_T": 0.73, "site_moments_μB": {"Mn": 4.25, "F": 0.09}, "spin_polarisation_at_fermi_level_percent": -2, "with_spin_orbit": {"sizes_of_spin_moments_μB": {"Mn": 4.25}, "net_spin_moment_μB_per_formula_unit": 4.98}, "without_it_on_the_same_k_points": {"sizes_of_spin_moments_μB": {"Mn": 4.25}, "net_spin_moment_μB_per_formula_unit": 4.98}, "list_of_orders": [{"order": "parallel spins", "energy_meV_per_magnetic_atom": 0}, {"order": "spins opposed in none of the Mn–Mn pairs at 3.22 Å, none at 5.59 Å and all at 9.02 Å", "energy_meV_per_magnetic_atom": 0.3}, {"order": "spins opposed in 1/3 of the Mn–Mn pairs at 3.22 Å, 2/3 at 5.59 Å and 1/6 at 9.02 Å", "energy_meV_per_magnetic_atom": 3.0}, {"order": "spins opposed in 2/3 of the Mn–Mn pairs at 3.22 Å, 1/3 at 5.59 Å and 1/3 at 9.02 Å", "energy_meV_per_magnetic_atom": 6.5}]}, "structure": {"cell": {"a": 3.224, "c": 26.489}, "sites": [["Mn", "3a", 0, 0, 0], ["Sb", "3b", 0, 0, 0.5], ["F", "6c", 0, 0, 0.3709]], "relaxed_in": "r²SCAN+U+rVV10 (U = 1.7 eV on Mn)", "starting_structure": "a calculated one from the Alexandria database"}, "ground_state": {"method": "r²SCAN+U+rVV10", "program": "dft", "energy_above_hull_meV_per_atom": 315}, "notes_on_the_results": {"notes": ["By their coarse meshes of k-points, the list's energies can be several meV off.", "The polarisation is averaged over about 0.1 eV, and is negative since it favours the minority spin.", "In a separate calculation of its elastic constants at 0 K, a strain lowered the structure's energy, so it came out mechanically unstable. These values are for it undistorted.", "The magnetic order is undecided, since the lowest states are too close to rank with confidence. One of them has opposed spins and no net moment, and the values are for another.", "This is the lowest state found from six collinear starts. The list's distances and energies, per Mn, are from rougher runs with fewer k-points, on the structure relaxed from parallel spins. With the two compared states relaxed and with the full k-points, the best other state lies within 0.1 meV per Mn of it. The list leaves out further states, from +6.7 up.", "The electrons with a U may settle in several states, and this is the lowest that a search found in this cell.", "The crystal comes out as a metal with its U, which suits insulators: a U favours moments, and an order of charges or orbitals that would open a gap can be missed."]}}